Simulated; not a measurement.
{"formula": "Ti3Ni2Ru", "space_group": "P4/mmm", "property": "optical response and colour of a metal", "method": {"name": "r²SCAN", "program": "dft", "known_error": "In our tests on 21 metals, its reflectance near 633 nm missed the measured one by 4 percentage points in the median, but by 19 to 28 in copper, TiN and AuAl₂, and in an earlier test by 38 in VN."}, "notes": ["The spectrum is that of independent particles, without local fields or spin–orbit coupling. The free electrons' damping isn't calculated, but taken as 0.1 eV. The transitions between bands are smeared by 0.1 eV, and their lifetimes, which would smooth peaks and dips, are left out.", "A reflectance is a flat surface's at normal incidence, and the colour is that of its mirror reflection in daylight. They and ε are means over polarisations. The film is free-standing and has that mean ε, and the sunlight is AM1.5G. The sphere is far smaller than the wavelength, and a value for a range is a mean over photon energy. The dip is the lowest clear local minimum from 390 to 750 nm, and its place is only rough.", "These are the figures of the magnetic order that is given, and can change much with that order. The plasma energy and colour can be far off if the moments are false.", "The lowest plasmon is taken as the first energy at which ε₁ rises through zero with an ε₂ under 2, or under 5 if that zero is sharp. The strongest peak of energy loss can lie far higher. Over 8 eV ε₁ often grazes zero, so the plasmon can be many eV wide, and another zero could have counted. Its energy hasn't been tested against measurement."], "caution": "The crystal's structure or ground state is in some doubt; see the notes after the results.", "structure": {"cell": {"a": 3.055, "c": 8.836}, "sites": [["Ti", "1a", 0, 0, 0], ["Ti", "2g", 0, 0, 0.3286], ["Ni", "2h", 0.5, 0.5, 0.1625], ["Ru", "1d", 0.5, 0.5, 0.5]], "relaxed_in": "r²SCAN", "starting_structure": "a calculated one from the Alexandria database"}, "values": {"unscreened_plasma_energy_of_free_electrons_eV": 3.73, "least_unscreened_plasma_energy_over_polarisations_eV": 2.48, "polarisation_of_plasmon_and_onset": "across c", "lowest_plasmon_eV": 14.43, "interband_onset_eV": null, "reflectance_percent": {"450 nm": 51, "550 nm": 45, "633 nm": 44, "650 nm": 45}, "permittivity_at_633_nm": {"ε1": 5.5, "ε2": 15}, "dip_in_reflectance": {"wavelength_nm": 610, "reflectance_percent": 43}, "interband_ε2": {"0.5 eV": 83, "0.75 eV": 54, "1 eV": 27, "1.25 eV": 20, "1.5 eV": 21, "2 eV": 14, "3 eV": 24, "5 eV": 13}, "colour_CIELAB": {"L*": 73, "a*": 1, "b*": -6, "C*": 6}, "sunlight_absorbed_by_an_opaque_piece_percent": 45, "daylight_through_a_10_nm_film_percent": 27, "width_of_hyperbolic_range_eV": 0.0, "absorption_of_a_small_sphere_in_water_um2_per_um3": {"400 to 700 nm": 9.5, "700 to 1350 nm": 6.3}, "mean_interband_ε2_from_800_to_2500_nm": 37}, "ground_state": {"method": "r²SCAN", "program": "dft", "energy_above_hull_meV_per_atom": 58, "magnetic_order": "antiferromagnetic", "kind_of_order_is_decided_in_this_method": false}, "notes_on_the_results": {"notes": ["The free electrons' plasma energy is 3.73 eV (4.2 across c and 2.5 along c). The plasmon is given for light polarised across c, where the crystal conducts best. That polarisation's ε₁ first rises through zero at 1.37 eV, but with an ε₂ of 20 that is too damped to count as a plasmon. The lowest zero that is sharp, or has little loss, is the plasmon at 14.43 eV.", "Up to 8 eV, the mean ε₂ of the transitions between bands has a local peak of 27 at 3.2 eV. For light polarised across c, the ε₂ of the transitions between bands is already over 1 at 0.3 eV, the lowest energy that is looked at, so no onset is given. A clear window, in which it stays under 1 just above the plasmon, is looked for only where the plasmon lies under 5 eV.", "At 633 nm, depending on the polarisation, it reflects 46% across c and 40% along c, a contrast of 6 points.", "Between 0.5 and 5 eV, a small sphere of it in water absorbs with its most prominent peak at 1.88 eV, where its cross-section for each volume is 10 μm² per μm³ and ε is 3.8 + 13i for the polarisation that absorbs most. By 5 eV that cross-section has risen further, to 32. The sphere's plasmon needs ε₁ near −3.5 and a small ε₂.", "From 3.21 eV to 3.53 eV, ε₁ is negative for one polarisation and positive for another, and that is the widest of several such stretches. But to count as hyperbolic it has to be larger in size than ε₂ in both, and no such range is 0.05 eV wide. Within that stretch it comes nearest at 3.31 eV, where ε is 3.2 + 27i across c and −2.9 + 24i along c.", "The remaining notes are on the crystal's structure and ground state.", "The magnetic order is undecided, since the lowest states are too close to rank with confidence. Only some starts reach its moments, and DFT often gives such a metal moments that the real one lacks, so this one's may not be real."]}, "run_times": {"this_property": ["r²SCAN single point with independent-particle optics (12 atoms, 512 k-points, 128-point k-mesh for the optics, 204 bands, k·p interpolation between the k-points, spin-polarised): 98 s on 16 vCPUs (AMD EPYC)."]}}